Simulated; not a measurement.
{"formula": "LaIr3Si2", "space_group": "P6/mmm", "property": "electric field gradients and quadrupole couplings", "method": {"name": "r²SCAN", "program": "dft", "known_error": "These runs use's own PAW data, which differ from the ground state's."}, "notes": ["The gradients are for atoms at rest. Vzz is the tensor's principal value of largest size. A coupling is the size of eQVzz/h, for the isotope's tabulated quadrupole moment Q (Stone, IAEA, INDC(NDS)-0833, 2021).", "Spin–orbit coupling is left out, which can move the gradients at and beside Ir. In our tests it moved some heavy elements' by next to nothing, and Bi's in Bi₂Se₃ by over half."], "caution": "Some of these results are doubtful; see the notes after them.", "structure": {"cell": {"a": 5.632, "c": 3.668}, "sites": [["La", "1a", 0, 0, 0], ["Ir", "3g", 0.5, 0, 0.5], ["Si", "2c", "1/3", "2/3", 0]], "relaxed_in": "r²SCAN", "starting_structure": "a calculated one from the Alexandria database"}, "values": {"sites": {"La": {"Vzz_1e21_V_per_m2": 10.9, "asymmetry": 0.0, "isotope": "139La", "quadrupole_coupling_size_MHz": 54.1, "highest_NQR_line_MHz": 11.6}, "Ir": {"Vzz_1e21_V_per_m2": 10.0, "asymmetry": 0.62, "Vzz_axis": "along c", "isotope": "191Ir", "quadrupole_coupling_size_MHz": 197, "highest_NQR_line_MHz": 105}, "Si": {"Vzz_1e21_V_per_m2": -3.04, "asymmetry": 0.0}}}, "ground_state": {"method": "r²SCAN", "program": "dft", "energy_above_hull_meV_per_atom": 25, "magnetic_order": "none"}, "notes_on_the_results": {"notes": ["At Ir, a coarser mesh of k-points changes the gradient by 8%.", "By Löwdin's projections in the DFT code, Ir's d orbitals hold 8.09 electrons, and dxy + dx²−y² − (dxz + dyz)/2 − dz² is −0.06, with z along the axis of Vzz. These counts move charge from anions to cations, so they compare only between sites with like neighbours, and to about 0.03 electron. A positive imbalance makes Vzz more positive, but uneven p orbitals, which aren't counted, often outweigh it.", "The gradient at Ir is less sure than the known error says.", "At La and Si, a coarser mesh of k-points may change the gradient by up to a quarter, or by 0.04 × 10²¹ V/m² where it is small.", "The remaining notes are on the crystal's structure and ground state.", "The crystal lies 25 meV per atom above another structure of this formula, one built by analogy with a form of PrIr₃Si₂, in space group Imma."]}, "run_times": {"this_property": ["r²SCAN single point with electric field gradients (6 atoms, 4,950 k-points): 87 s on 4 vCPUs (Intel Xeon).", "r²SCAN single point with electric field gradients on a coarser k-mesh as a check (6 atoms, 2,448 k-points): 13 s on 4 vCPUs (Intel Xeon).", "r²SCAN single point (6 atoms, 1,134 k-points): 15 s on 4 vCPUs (Intel Xeon).", "Together these used 7.7 vCPU-minutes."]}}